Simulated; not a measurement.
{"material": "amorphous Si₈₁La₁₉ oxynitride with 16% N", "family": "silicate glasses and oxynitrides", "design": {"base": "Si", "second": "La", "second_percent": 19, "third": null, "third_percent": 0, "fourth": null, "fourth_percent": 0, "nitrogen": 16}, "nominal_atomic_percent": {"La": 6.87, "N": 10.21, "O": 53.61, "Si": 29.31}, "method": "One cell of this glass, which learned potentials quenched from the melt and DFT then relaxed. One cell's values scatter about the glass's. Springs kept the hot anions from pairing. So fast a quench leaves more disorder than a real glass has, and the composition may really crystallise or unmix. VASP then calculated the cells in r²SCAN+rVV10 at one k-point, without spin. A cell counts as relaxed if no force is over 0.15 eV/Å. A learned potential proposes how the ions follow a strain or a field, and directions in which it slides are pinned. That can leave one cell's modulus a fifth too high. The moduli are Voigt's averages, an upper bound. Neighbours are counted within 1.32 times the cation's usual distance to its three nearest anions, and their means are over the cations. The mean bond length averages each kind of bond's median. The formation energy is from the elements' crystals and molecules, whose runs had their own cutoff and k-meshes, with no correction. The electrons' responses are plain r²SCAN's. The spectrum is of independent electrons on a finer mesh, with the empty bands raised by HSE06's shift. Tauc's line is fitted where α is 30,000 to 200,000 per cm, and no gap is given where it ends well below the cells' lowest transitions. The index is at 633 nm, from ε∞ in a finite field, with that spectrum's dispersion.", "check_against_measurements": {"summary": "Against measurements on dense films and bulk glasses of oxides and oxynitrides, this method's mean error, and its root-mean-square error in a change, were: density 1% low and 5% (45 cases); Young's modulus 18% low and 21% (29 cases); index 1% high and 3% (34 cases); dielectric constant κ 3% low and 37% (76 cases); Tauc gap 13% low and 23% (31 cases, and 1 with no value). Over amorphous materials of all sorts, they were 1% high and 2% for 50 bond lengths, and 1% high and 13% for 53 coordination numbers. No formation energy or thermal conductivity was compared.", "properties": {"density": {"bar": "met", "least_change_taken_as_resolved": "12%"}, "Young's modulus": {"bar": "missed, with an error in a change of 21% (23% among films), against a bar of 11% and 64% for predicting no change", "least_change_taken_as_resolved": "26%"}, "refractive index": {"bar": "missed, with an error in a change of 4.1% among films, against a bar of 3.5% and 19% for predicting no change", "least_change_taken_as_resolved": "7%"}, "dielectric constant κ": {"bar": "missed, with an error in a change of 37% (45% among films), against a bar of 15% and 90% for predicting no change", "least_change_taken_as_resolved": "57%"}, "Tauc gap": {"bar": "missed, with an error in a change of 23%, against a bar of 9% and 39% for predicting no change", "least_change_taken_as_resolved": "26%"}, "mean bond length": {"bar": "missed, with an error in a change of 2.7% among films, against a bar of 2% and 22% for predicting no change", "least_change_taken_as_resolved": "4%"}, "mean coordination number": {"bar": "missed, with an error in a change of 13% (15% among films), against a bar of 10% and 69% for predicting no change", "least_change_taken_as_resolved": "17%"}}}, "atoms_in_the_cell": {"La": 7, "N": 11, "O": 54, "Si": 30}, "density_g_per_cm3": 3.232, "youngs_modulus_gpa": 83.234, "mean_coordination": 4.378, "mean_bond_length_angstrom": 1.866, "formation_energy_ev_per_atom": -2.775, "bulk_modulus_gpa": 58.585, "shear_modulus_gpa": 32.946, "failures": [], "structure_from_the_learned_potential": {"cubic_cell_side_angstrom": 11.326, "positions_angstrom": {"La": [[10.436, 3.347, 4.317], [1.923, 1.29, 10.759], [4.447, 8.496, 3.771], [5.176, 2.351, 8.9], [10.109, 9.606, 5.755], [6.322, 10.553, 6.202], [4.276, 7.682, 8.188]], "N": [[6.706, 7.15, 8.25], [0.61, 8.1, 9.907], [0.139, 4.048, 0.854], [6.983, 4.522, 1.519], [9.259, 2.901, 2.201], [10.688, 5.339, 3.183], [2.199, 1.002, 6.438], [3.854, 9.783, 1.742], [7.128, 6.647, 10.964], [4.52, 8.2, 10.629], [0.344, 0.895, 4.202]], "O": [[7.379, 3.921, 6.682], [2.907, 11.085, 3.998], [8.094, 9.257, 1.543], [9.959, 4.031, 7.058], [8.404, 2.422, 8.44], [1.313, 10.692, 2.028], [11.296, 6.868, 1.024], [2.415, 10.034, 10.659], [3.768, 3.261, 6.713], [1.374, 10.151, 5.852], [9.322, 7.265, 9.386], [3.758, 5.901, 6.801], [6.749, 8.771, 3.803], [5.503, 8.256, 6.207], [7.38, 6.353, 5.644], [4.141, 6.402, 3.342], [9.134, 0.103, 9.166], [7.901, 0.114, 3.022], [4.386, 1.195, 10.769], [2.571, 3.313, 11.155], [5.829, 7.806, 1.634], [4.778, 3.105, 1.362], [8.608, 0.32, 6.571], [2.245, 7.966, 0.793], [10.187, 10.558, 2.611], [2.754, 2.049, 8.716], [10.255, 1.987, 10.798], [5.78, 0.663, 1.638], [2.868, 4.499, 4.603], [1.247, 10.573, 8.48], [1.157, 3.602, 7.175], [6.719, 2.406, 3.27], [8.887, 0.086, 0.482], [5.633, 0.231, 4.33], [4.787, 5.673, 0.405], [11.219, 10.804, 10.589], [0.094, 1.484, 1.577], [0.146, 5.411, 5.601], [1.75, 5.744, 10.824], [0.072, 5.955, 8.256], [5.45, 4.557, 5.15], [8.021, 4.29, 4.149], [5.918, 3.695, 10.402], [6.61, 0.585, 8.189], [3.163, 1.119, 1.701], [3.653, 10.009, 7.388], [8.096, 6.833, 2.308], [7.988, 8.844, 6.432], [9.327, 5.363, 0.588], [10.788, 8.484, 7.538], [1.633, 6.717, 3.854], [2.357, 4.908, 1.999], [8.271, 5.005, 8.959], [10.643, 7.807, 4.569]], "Si": [[7.88, 5.882, 0.995], [7.017, 4.815, 5.36], [9.843, 0.405, 10.566], [7.734, 3.504, 2.657], [0.984, 9.762, 9.88], [8.738, 10.664, 1.899], [7.232, 8.195, 2.406], [10.79, 7.443, 8.724], [3.959, 4.665, 5.815], [0.06, 6.452, 4.247], [10.436, 2.69, 1.002], [2.236, 10.709, 7.186], [1.667, 0.254, 4.981], [3.406, 9.011, 0.305], [4.6, 1.55, 0.998], [0.078, 4.835, 7.111], [0.115, 0.259, 2.657], [1.782, 4.473, 0.544], [2.882, 10.954, 2.356], [6.45, 0.829, 3.107], [7.823, 6.564, 9.367], [10.666, 5.447, 1.508], [8.218, 0.848, 8.035], [5.586, 4.255, 0.552], [6.976, 7.592, 6.639], [2.764, 5.617, 3.388], [1.14, 7.171, 11.29], [2.388, 2.508, 7.221], [8.518, 3.906, 7.841], [5.515, 7.136, 0.148]]}}, "structure_relaxed_by_dft": {"cubic_cell_side_angstrom": 11.333, "positions_angstrom": {"La": [[10.456, 3.352, 4.309], [1.903, 1.285, 10.774], [4.454, 8.502, 3.764], [5.171, 2.335, 8.921], [10.134, 9.614, 5.764], [6.359, 10.565, 6.173], [4.281, 7.707, 8.182]], "N": [[6.711, 7.161, 8.245], [0.604, 8.103, 9.93], [0.133, 4.053, 0.879], [6.979, 4.521, 1.514], [9.259, 2.907, 2.207], [10.702, 5.355, 3.199], [2.186, 1.009, 6.442], [3.861, 9.785, 1.742], [7.13, 6.652, 10.964], [4.521, 8.204, 10.634], [0.337, 0.879, 4.202]], "O": [[7.387, 3.923, 6.687], [2.903, 11.071, 4.0], [8.111, 9.246, 1.541], [9.963, 4.051, 7.062], [8.426, 2.426, 8.447], [1.313, 10.694, 2.016], [11.302, 6.874, 1.041], [2.411, 10.039, 10.674], [3.774, 3.266, 6.73], [1.383, 10.153, 5.869], [9.323, 7.279, 9.383], [3.77, 5.911, 6.793], [6.758, 8.785, 3.802], [5.521, 8.275, 6.197], [7.394, 6.354, 5.644], [4.164, 6.401, 3.351], [9.138, 0.103, 9.173], [7.897, 0.099, 3.024], [4.376, 1.184, 10.774], [2.559, 3.298, 11.19], [5.836, 7.816, 1.632], [4.778, 3.101, 1.352], [8.634, 0.328, 6.568], [2.252, 7.971, 0.799], [10.193, 10.563, 2.596], [2.738, 2.049, 8.726], [10.269, 1.987, 10.805], [5.784, 0.659, 1.626], [2.88, 4.495, 4.604], [1.247, 10.594, 8.5], [1.157, 3.609, 7.165], [6.725, 2.396, 3.271], [8.873, 0.092, 0.478], [5.616, 0.215, 4.313], [4.783, 5.682, 0.416], [11.22, 10.813, 10.606], [0.089, 1.485, 1.577], [0.148, 5.442, 5.614], [1.741, 5.742, 10.848], [0.075, 5.958, 8.272], [5.458, 4.553, 5.147], [8.015, 4.29, 4.147], [5.909, 3.721, 10.394], [6.621, 0.589, 8.167], [3.163, 1.114, 1.709], [3.656, 10.028, 7.407], [8.088, 6.821, 2.315], [8.008, 8.846, 6.419], [9.331, 5.367, 0.593], [10.834, 8.492, 7.548], [1.653, 6.724, 3.868], [2.355, 4.912, 2.017], [8.279, 5.015, 8.967], [10.671, 7.836, 4.562]], "Si": [[7.877, 5.881, 0.989], [7.025, 4.813, 5.362], [9.843, 0.407, 10.578], [7.731, 3.505, 2.655], [0.977, 9.766, 9.895], [8.739, 10.663, 1.893], [7.24, 8.193, 2.407], [10.802, 7.45, 8.737], [3.971, 4.659, 5.819], [0.073, 6.468, 4.256], [10.44, 2.698, 1.007], [2.236, 10.734, 7.201], [1.667, 0.25, 4.983], [3.412, 9.019, 0.305], [4.595, 1.545, 0.994], [0.079, 4.847, 7.115], [0.117, 0.255, 2.652], [1.776, 4.469, 0.563], [2.883, 10.952, 2.355], [6.447, 0.822, 3.099], [7.825, 6.574, 9.367], [10.664, 5.456, 1.524], [8.233, 0.854, 8.036], [5.581, 4.259, 0.55], [6.989, 7.596, 6.636], [2.78, 5.621, 3.396], [1.14, 7.174, 11.313], [2.388, 2.512, 7.229], [8.523, 3.915, 7.849], [5.514, 7.142, 0.146]]}}, "run_times": ["melt and quench on the learned potential PET-MAD-S 1.6 (with VASP's single points, to correct its pressure), 6 runs (97 to 102 atoms): 3,590 to 5,807 s each on 4 vCPUs (Intel Xeon).", "r²SCAN+rVV10 relaxation in VASP, 6 runs (97 to 102 atoms): 277 to 2,069 s each on 16 vCPUs (AMD EPYC, Intel Xeon).", "r²SCAN response to a field in VASP, 4 runs (97 to 102 atoms): 1,862 to 2,628 s each on 16 vCPUs (AMD EPYC, Intel Xeon).", "r²SCAN+rVV10 force constants in VASP, 4 runs (97 to 102 atoms): 566 to 1,679 s each on 16 vCPUs (AMD EPYC, Intel Xeon).", "r²SCAN+rVV10 elastic constants in VASP, 6 runs (97 to 102 atoms): 748 to 1,309 s each on 16 vCPUs (AMD EPYC, Intel Xeon).", "HSE06 levels in VASP, 4 runs (97 to 102 atoms): 173 to 858 s each on 16 vCPUs (AMD EPYC).", "r²SCAN optical spectrum in VASP, 4 runs (97 to 102 atoms): 578 to 1,614 s each on 16 vCPUs (AMD EPYC, Intel Xeon).", "r²SCAN response to a field in VASP (again, by damped steps, as the Born charges had missed their sum rule), 2 runs (97 to 100 atoms): 2,984 to 4,920 s each on 16 vCPUs (AMD EPYC)."]}